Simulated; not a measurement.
{"series": "Ions by the loss of F from SiFI2X, in the gas", "what_changes": "the ligand X", "about": "These values are gathered from the members' own records, and the series may have further members that aren't given here. A pair of members is compared in the methods that have both. The methods disagree on it if two put it in opposite orders, each by more than any stated margin, and it's otherwise too close to tell if one is within that margin. Signs are counted likewise. A percentage is null where the mean size is within the margin. Agreement between methods doesn't show that they're right.", "quantities": [{"quantity": "the threshold at 0 K of dissociative attachment, with the electron on what is lost, in eV", "methods_and_checks": ["A threshold is the least energy that an electron has to bring for the parts at rest, with no barrier or resonance calculated, and a negative one means that the step gives out energy. Single points in PySCF, in a triple-zeta basis with diffuse functions (quadruple zeta for CCSD(T)), on ωB97X-D3(BJ) structures, with a shared spin–orbit shift and, unless the value is vertical, zero-point energy. A member may never have been made. Each ion has the lowest form that any start reached. Other isomers weren't searched for, and may lie lower. Thresholds of attachment aren't checked against measurements."], "members": [{"member": "e⁻ + SiHFI2 → SiHI2 + F⁻ (X = H)", "ωB97M-V": 3.0, "PBE0-D3(BJ)": 2.82, "r²SCAN-D4": 2.85, "B2GP-PLYP-D3(BJ)": 2.88, "CCSD(T)": 2.99}, {"member": "e⁻ + SiFClI2 → SiClI2 + F⁻ (X = Cl)", "ωB97M-V": 2.99, "PBE0-D3(BJ)": 2.8, "r²SCAN-D4": 2.84, "B2GP-PLYP-D3(BJ)": 2.85, "CCSD(T)": 2.99}, {"member": "e⁻ + SiFBrI2 → SiBrI2 + F⁻ (X = Br)", "ωB97M-V": 2.93, "PBE0-D3(BJ)": 2.73, "r²SCAN-D4": 2.77, "B2GP-PLYP-D3(BJ)": 2.78, "CCSD(T)": 2.92}], "agreement": {"margin": 0.05, "all methods": {"on_each_member's_sign": {"agree": 3, "disagree": 0}, "on_each_pair's_order": {"agree": 2, "disagree": 0, "too_close_to_tell": 1}}, "PBE0-D3(BJ) against ωB97M-V": {"on_each_member's_sign": {"agree": 3, "disagree": 0}, "on_each_pair's_order": {"agree": 2, "disagree": 0, "too_close_to_tell": 1}, "mean_difference": -0.19, "mean_absolute_difference_as_percent_of_the_mean_size": 6.4, "mean_absolute_difference_in_changes_between_members_as_percent_of_their_mean_size": null}, "r²SCAN-D4 against ωB97M-V": {"on_each_member's_sign": {"agree": 3, "disagree": 0}, "on_each_pair's_order": {"agree": 2, "disagree": 0, "too_close_to_tell": 1}, "mean_difference": -0.153, "mean_absolute_difference_as_percent_of_the_mean_size": 5.2, "mean_absolute_difference_in_changes_between_members_as_percent_of_their_mean_size": null}, "B2GP-PLYP-D3(BJ) against ωB97M-V": {"on_each_member's_sign": {"agree": 3, "disagree": 0}, "on_each_pair's_order": {"agree": 2, "disagree": 0, "too_close_to_tell": 1}, "mean_difference": -0.137, "mean_absolute_difference_as_percent_of_the_mean_size": 4.6, "mean_absolute_difference_in_changes_between_members_as_percent_of_their_mean_size": null}, "CCSD(T) against ωB97M-V": {"on_each_member's_sign": {"agree": 3, "disagree": 0}, "on_each_pair's_order": {"agree": 2, "disagree": 0, "too_close_to_tell": 1}, "mean_difference": -0.00667, "mean_absolute_difference_as_percent_of_the_mean_size": 0.2, "mean_absolute_difference_in_changes_between_members_as_percent_of_their_mean_size": null}}}, {"quantity": "the threshold at 0 K of dissociative ionisation, in eV", "methods_and_checks": ["A threshold is the least energy that an electron has to bring for the parts at rest, with no barrier or resonance calculated, and a negative one means that the step gives out energy. Single points in PySCF, in a triple-zeta basis with diffuse functions (quadruple zeta for CCSD(T)), on ωB97X-D3(BJ) structures, with a shared spin–orbit shift and, unless the value is vertical, zero-point energy. A member may never have been made. Each ion has the lowest form that any start reached. Other isomers weren't searched for, and may lie lower. The check that follows covers only the members that are marked as within it. On 16 measured thresholds of dissociative ionisation (of halomethanes, three hydrides and three carbonyls), ωB97M-V is off by a mean of 0.25 eV (2.1%), which passes the limit of 3% that was set beforehand, as do its trends."], "members": [{"member": "e⁻ + SiHFI2 → SiHI2⁺ + F + 2 e⁻ (X = H)", "ωB97M-V": 13.68, "PBE0-D3(BJ)": 13.49, "r²SCAN-D4": 13.62, "B2GP-PLYP-D3(BJ)": 13.55, "CCSD(T)": 13.67}, {"member": "e⁻ + SiFClI2 → SiClI2⁺ + F + 2 e⁻ (X = Cl)", "ωB97M-V": 13.69, "PBE0-D3(BJ)": 13.49, "r²SCAN-D4": 13.61, "B2GP-PLYP-D3(BJ)": 13.55, "CCSD(T)": 13.7}, {"member": "e⁻ + SiFBrI2 → SiBrI2⁺ + F + 2 e⁻ (X = Br)", "ωB97M-V": 13.57, "PBE0-D3(BJ)": 13.36, "r²SCAN-D4": 13.48, "B2GP-PLYP-D3(BJ)": 13.42, "CCSD(T)": 13.57}], "agreement": {"margin": 0.05, "all methods": {"on_each_member's_sign": {"agree": 3, "disagree": 0}, "on_each_pair's_order": {"agree": 2, "disagree": 0, "too_close_to_tell": 1}}, "PBE0-D3(BJ) against ωB97M-V": {"on_each_member's_sign": {"agree": 3, "disagree": 0}, "on_each_pair's_order": {"agree": 2, "disagree": 0, "too_close_to_tell": 1}, "mean_difference": -0.2, "mean_absolute_difference_as_percent_of_the_mean_size": 1.5, "mean_absolute_difference_in_changes_between_members_as_percent_of_their_mean_size": 16.7}, "r²SCAN-D4 against ωB97M-V": {"on_each_member's_sign": {"agree": 3, "disagree": 0}, "on_each_pair's_order": {"agree": 2, "disagree": 0, "too_close_to_tell": 1}, "mean_difference": -0.0767, "mean_absolute_difference_as_percent_of_the_mean_size": 0.6, "mean_absolute_difference_in_changes_between_members_as_percent_of_their_mean_size": 25.0}, "B2GP-PLYP-D3(BJ) against ωB97M-V": {"on_each_member's_sign": {"agree": 3, "disagree": 0}, "on_each_pair's_order": {"agree": 2, "disagree": 0, "too_close_to_tell": 1}, "mean_difference": -0.14, "mean_absolute_difference_as_percent_of_the_mean_size": 1.0, "mean_absolute_difference_in_changes_between_members_as_percent_of_their_mean_size": 16.7}, "CCSD(T) against ωB97M-V": {"on_each_member's_sign": {"agree": 3, "disagree": 0}, "on_each_pair's_order": {"agree": 2, "disagree": 0, "too_close_to_tell": 1}, "mean_difference": 0.0, "mean_absolute_difference_as_percent_of_the_mean_size": 0.0, "mean_absolute_difference_in_changes_between_members_as_percent_of_their_mean_size": 16.7}}}, {"quantity": "the threshold at 0 K of dissociative attachment, with the electron on what remains, in eV", "methods_and_checks": ["A threshold is the least energy that an electron has to bring for the parts at rest, with no barrier or resonance calculated, and a negative one means that the step gives out energy. Single points in PySCF, in a triple-zeta basis with diffuse functions (quadruple zeta for CCSD(T)), on ωB97X-D3(BJ) structures, with a shared spin–orbit shift and, unless the value is vertical, zero-point energy. A member may never have been made. Each ion has the lowest form that any start reached. Other isomers weren't searched for, and may lie lower. Thresholds of attachment aren't checked against measurements."], "members": [{"member": "e⁻ + SiHFI2 → SiHI2⁻ + F (X = H)", "ωB97M-V": 3.46, "PBE0-D3(BJ)": 3.37, "r²SCAN-D4": 3.55, "B2GP-PLYP-D3(BJ)": 3.54, "CCSD(T)": 3.53}, {"member": "e⁻ + SiFClI2 → SiClI2⁻ + F (X = Cl)", "ωB97M-V": 3.06, "PBE0-D3(BJ)": 2.97, "r²SCAN-D4": 3.16, "B2GP-PLYP-D3(BJ)": 3.12, "CCSD(T)": 3.16}, {"member": "e⁻ + SiFBrI2 → SiBrI2⁻ + F (X = Br)", "ωB97M-V": 2.95, "PBE0-D3(BJ)": 2.87, "r²SCAN-D4": 3.05, "B2GP-PLYP-D3(BJ)": 3.01, "CCSD(T)": 3.05}], "agreement": {"margin": 0.05, "all methods": {"on_each_member's_sign": {"agree": 3, "disagree": 0}, "on_each_pair's_order": {"agree": 3, "disagree": 0}}, "PBE0-D3(BJ) against ωB97M-V": {"on_each_member's_sign": {"agree": 3, "disagree": 0}, "on_each_pair's_order": {"agree": 3, "disagree": 0}, "mean_difference": -0.0867, "mean_absolute_difference_as_percent_of_the_mean_size": 2.7, "mean_absolute_difference_in_changes_between_members_as_percent_of_their_mean_size": 2.0}, "r²SCAN-D4 against ωB97M-V": {"on_each_member's_sign": {"agree": 3, "disagree": 0}, "on_each_pair's_order": {"agree": 3, "disagree": 0}, "mean_difference": 0.0967, "mean_absolute_difference_as_percent_of_the_mean_size": 3.1, "mean_absolute_difference_in_changes_between_members_as_percent_of_their_mean_size": 2.0}, "B2GP-PLYP-D3(BJ) against ωB97M-V": {"on_each_member's_sign": {"agree": 3, "disagree": 0}, "on_each_pair's_order": {"agree": 3, "disagree": 0}, "mean_difference": 0.0667, "mean_absolute_difference_as_percent_of_the_mean_size": 2.1, "mean_absolute_difference_in_changes_between_members_as_percent_of_their_mean_size": 3.9}, "CCSD(T) against ωB97M-V": {"on_each_member's_sign": {"agree": 3, "disagree": 0}, "on_each_pair's_order": {"agree": 3, "disagree": 0}, "mean_difference": 0.09, "mean_absolute_difference_as_percent_of_the_mean_size": 2.9, "mean_absolute_difference_in_changes_between_members_as_percent_of_their_mean_size": 5.9}}}]}